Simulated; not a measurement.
{"formula": "Cs5AuI4", "space_group": "I4/m", "property": "orbital make-up of the electronic states", "method": {"name": "r²SCAN+rVV10, with Löwdin's projections of the states", "program": "our DFT code", "known_error": "In our tests on 61 crystals, our DFT code and VASP agreed within 0.05 eV on a centre and 1 point on a share nine times in ten, but another choice of orbitals often changes a share by 10 to 60% of itself, and typically moves a centre by 0.1 eV, or by 0.3 for an early metal's d and 0.7 for a metal's p."}, "notes": ["Our DFT code projects the states on free atoms' orbitals, made orthogonal by Löwdin's method, and our own script averages over energy, so counts and shares are approximate.", "A shell's centre is the mean energy of the middle 80% of its filled states, over all its element's atoms, and its marks are the means around their 10% and 90% points. Its count includes its share of the bonds, so a formally empty shell has one too.", "Energies are from the valence-band top, and states are counted down to −12 eV, or −17 for Cs 5p and I 5p. A shell may have gaps between its marks, so its centre is a mean and needn't be a level. Weight in a distant band can pull a mark far out, and the centre too.", "The shares of the highest filled and the lowest empty state are means over any states that are degenerate with them. Those within 0.3 eV can differ, since a flatter band nearby can outweigh that state.", "The empty d shell of Cs isn't projected on, so the other atoms' shares take in part of that weight.", "These states are calculated without spin–orbit coupling, which would split Au 5d, Cs 5p and I 5p.", "The remaining notes are on the crystal's structure and ground state.", "In our tests on compounds of Rh, Ir, Pd, Pt or Au with oxygen or a halogen, the gap in r²SCAN+rVV10 was typically 30 to 50% narrower than HSE06's, which may itself be too wide.", "With spin–orbit coupling a gap in r²SCAN+rVV10 is usually too narrow, so it needn't be nearer the real one than the gap without."], "caution": "Some of these results are doubtful; see the notes after them.", "structure": {"cell": {"a": 11.968, "c": 7.595}, "sites": [["Cs", "2a", 0, 0, 0], ["Cs", "8h", 0.2117, 0.4029, 0], ["Au", "2b", 0, 0, 0.5], ["I", "8h", 0.0948, 0.6985, 0]], "relaxed_in": "r²SCAN+rVV10", "starting_structure": "a calculated one from the Alexandria database"}, "values": {"filled_shells": {"Cs 5p": {"electrons_per_atom": 6.0, "centre_eV": -7.35, "lower_mark_eV": -7.5, "upper_mark_eV": -7.3}, "Au 5d": {"electrons_per_atom": 10.0, "centre_eV": -0.97, "lower_mark_eV": -1.0, "upper_mark_eV": -0.9}, "I 5p": {"electrons_per_atom": 5.8, "centre_eV": -0.87, "lower_mark_eV": -1.2, "upper_mark_eV": -0.6}}, "shares_within_0.3_eV_of_the_valence_band_top_percent": {"I 5p": 10, "the rest": 89}, "shares_within_0.3_eV_of_the_conduction_band_bottom_percent": {"I 5p": 3, "the rest": 97}, "shares_of_the_highest_filled_state_percent": {"I 5p": 7, "the rest": 93}, "shares_of_the_lowest_empty_state_percent": {"I 5p": 4, "the rest": 96}}, "ground_state": {"method": "r²SCAN+rVV10", "program": "our DFT code", "energy_above_hull_meV_per_atom": 61, "magnetic_order": "none"}, "notes_on_the_results": {"notes": ["The highest energy at which Cs 5p holds most of the states is −7.21 eV, and the next band begins 5.85 eV above that.", "The rest of the states lies in shells that aren't named, such as most elements' outer s, or in no orbital, as between the atoms. At the valence-band top and conduction-band bottom it is so large that the named shells are a poor description. Most metals' empty p shells aren't projected on, so their neighbours' counts and shares take in part of that weight."]}, "run_times": {"this_property": ["Our DFT code, r²SCAN+rVV10 single point with density of states (10 atoms, 4×4×4 k-mesh, 9×9×9 k-mesh for the density of states): 60 s on 16 vCPUs (Intel Xeon)."]}}